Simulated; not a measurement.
{"formula": "Li3Tb3ZrS8", "space_group": "R-3m", "property": "refractive index and optical absorption", "method": {"name": "r²SCAN by independent particles, moved to HSE06's gap, without excitons, local fields, phonons or spin–orbit coupling", "program": "our DFT code", "known_error": "We have no test with 4f electrons held in the core, and in our tests on 54 other crystals with direct gaps over 1.2 eV, it missed the refractive index measured below the gap by 3% on average."}, "notes": ["The 4f electrons of Tb are held in the core, so every transition from or to them is missing, and the real crystal can absorb light below these onsets.", "The onsets share the error of HSE06's gap. In our tests on six semiconductors with 4f electrons in the core, HSE06's gap was narrower than the measured one, mostly an edge of absorption, by 0.35 eV on average and by up to 0.6.", "The remaining notes are on the crystal's structure and ground state.", "Tb is calculated as trivalent, with its 4f electrons held in the core, so their moment and levels are left out. Its PAW file is pslibrary's, regenerated with an added f projector that was set by agreement with VASP.", "The gap in r²SCAN is typically 20 to 30% too narrow, by our tests."], "structure": {"cell": {"a": 7.79, "c": 18.44}, "sites": [["Li", "9d", 0.5, 0, 0.5], ["Tb", "9e", 0.5, 0, 0], ["Zr", "3a", 0, 0, 0], ["S", "6c", 0, 0, 0.2496], ["S", "18h", 0.1574, 0.8426, 0.0802]], "relaxed_in": "r²SCAN", "starting_structure": "a calculated one from the Alexandria database"}, "values": {"refractive_index_at_long_wavelengths": 2.41, "electronic_permittivity": 5.79, "refractive_index_at_589_nm": 2.57, "refractive_index_at_589_nm_by_polarisation": {"across c": 2.64, "along c": 2.44}, "birefringence_at_long_wavelengths": 0.152, "birefringence_at_589_nm": 0.196, "abbe_number": null, "onset_of_direct_absorption_at_1_per_μm_eV": 2.84, "onset_above_band_gap_eV": 0.41, "onset_of_direct_absorption_at_10_per_μm_eV": 3.45, "direct_absorption_at_589_nm_per_μm": 0, "efficiency_of_an_ideal_solar_cell_0.5_μm_thick_by_direct_absorption_percent": 6.5}, "ground_state": {"method": "r²SCAN", "program": "our DFT code", "energy_above_hull_meV_per_atom": 3, "magnetic_order_without_4f_moments": "none"}, "notes_on_the_results": {"notes": ["Every transition is moved up by 0.53 eV, which makes the least direct gap 2.44 eV, as in HSE06. That is also its band gap, to within 0.02 eV.", "The transition across r²SCAN's least direct gap, at Γ, is weak: its Kane energy 2|p|²/m is 0.04 eV, as a mean over polarisations (0.00 across c and 0.13 along c). The first transition at that point whose mean Kane energy is 1 eV or more lies 1.18 eV higher.", "Direct absorption that is under 1 per μm, but can still matter in a thick piece, begins at the least direct gap of 2.44 eV.", "Some polarisation reaches 1 per μm at 2.81 eV, and at 3.03 eV all of them do, a spread of 0.22 eV. By axis, it is first reached at 2.81 eV across c and 3.03 eV along c.", "Up to 9 eV, the mean ε₂, smoothed by 0.1 eV, has peaks of 6.8 at 3.9 eV, 9.2 at 6.6 eV and 8.7 at 7.4 eV.", "The mean index rises by 0.1627 from 656 to 486 nm, for an Abbe number of 9.7, which doesn't count, since the crystal absorbs at or near those wavelengths.", "Sunlight (AM1.5G) offers 7.1 mA/cm² above the band gap of 2.43 eV, of which a film 500 nm thick on a mirror, with no reflection at its front, absorbs 3.4. With only the radiative loss of a perfect absorber with that gap, a film's efficiency would be 6.5%."]}, "run_times": {"this_property": ["Our DFT code, HSE06 single point with band energies (15 atoms, 3×3×3 k-mesh, bands at 4 k-points): 65 s on 16 vCPUs (Intel Xeon).", "Our DFT code, r²SCAN single point with independent-particle optics (15 atoms, 4×4×4 k-mesh, 133 bands, k·p interpolation between the k-points): 80 s on 4 vCPUs (Intel Xeon).", "Our DFT code, r²SCAN single point with independent-particle optics (15 atoms, 4×4×4 k-mesh, 1 k-point for the optics, 45 empty bands): 25 s on 4 vCPUs (Intel Xeon).", "Together these used 24 vCPU-minutes."]}}